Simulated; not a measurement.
{"material": "amorphous Ti₀.₇Si₀.₃O₂ on monolayer MoS₂", "family": "amorphous insulators on monolayer channels", "design": {"channel": "MoS2", "host": "Ti", "guest": "Si", "share": 0.3, "nitrogen": 0}, "what": "one periodic stack of amorphous Ti₀.₇Si₀.₃O₂ and monolayer MoS₂, with two interfaces", "formula": "Mo12Ti28H8O84S24Si12", "method": "A stack is periodic, with one perfect trigonal prismatic sheet of 12 formula units between the two faces of a film of the insulator. The film was melted and quenched alone by the learned potential PET-MAD, with every mass set to 25 u, and four hydrogens on each face, which extra anions balance (two H₂O in an oxide). Restraints kept it within 21 Å, the anions apart, and each hydrogen on an anion near its face. That potential, with D3's dispersion, laid the sheet on the film and set the stack's height. Then r²SCAN+rVV10 relaxed its atoms for up to about eight steps at Γ, and r²SCAN at one other k-point lined up the sheet and the film's middle by the potentials at their atoms. The insulator's edges are medians over 6 cells of the glass alone, which PET-MAD quenched and r²SCAN relaxed. They are from PBE0 with 1/ε∞ of exact exchange, in one snapshot of PET-MAD's zero-point and 300 K vibrations. The sheet is cut from the 2H crystal, as r²SCAN+rVV10 relaxes that. Its edges are the free sheet's in HSE06, each moved as spin–orbit coupling moves r²SCAN's. The code is our DFT code, but for the crystal, the spin–orbit shifts and the glass's ε∞, which are VASP's.", "check_against_measurements": {"summary": "This method failed its check, against 20 barriers for holes by photoemission on MoS₂ and WS₂ of one or more layers. A change of insulator was 1.31 eV off (root mean square), where 0.5 was allowed and predicting no change gives 1.28. The values were 1.0 eV off, and the worst, one each of TiO₂ and ZnO, 2.5 eV. Three changes of channel on silica were 0.95 eV off, against 0.57. Six conduction edges by internal photoemission were from 0.4 eV too low to 1.4 eV too high. These figures are from before hydrogen was tethered to the anions in the melt. The channel's gap, which the barrier for electrons subtracts, is unchecked, as are the density, the permittivity and the bonds.", "properties": {}}, "caveats": ["The barriers rest on the dipoles of the film's faces, which the potential and the assumed amount of hydrogen set, and the standard errors leave that out. The potential feels no long-range field, and nothing keeps a film unpolarised. So a stack's barriers are for the film's middle, between faces whose own can differ by 2 eV. An insulator that is grown on a sheet may meet it quite differently, and its screening of the sheet's gap isn't included.", "A stack has a gap if r²SCAN gives it over 0.3 eV at its one k-point. The others are averaged in, and the mean is unsound if they are the majority.", "By our own rule, a cell is partly crystallised if its cations' strongest Bragg peak is over half a perfect crystal's. Glassy ones have 0.15 to 0.4 of it, and some lie between.", "The hybrid's gaps of these glasses can miss those of real films by about 2 eV either way. Silica's is 9.9 eV against a measured 8.9 (Afanas'ev and Stesmans, 2000).", "The quick quench leaves defects in some films, such as molecules of water, or silicon with under four anions."], "against_photoemission": "This very pair wasn't compared. In the check's TiO₂ on monolayer MoS₂, the barrier for holes is within 0.1 eV of one group's measured value. In the check's TiO₂ on multilayer MoS₂, the barrier for holes is 2.49 eV above one group's measured value. Those two groups' measurements conflict by about 2.5 eV, once the calculated change with thickness is allowed for. This design may miss by another amount.", "this_stack": {"electron_barrier_ev": 1.066, "hole_barrier_ev": 2.744, "r2scan_gap_at_one_k_point_ev": 1.586}, "mean_of_all_stacks": {"electron_barrier_ev": 1.023, "hole_barrier_ev": 2.79, "percent_with_a_gap": 100.0}, "partly_crystallised": false, "strongest_bragg_peak_of_the_cations": 0.209, "closest_pair_across_without_hydrogen": {"atoms": "S–O", "angstrom": 2.98}, "hydrogens_on_no_anion": 0, "oxygens_with_two_or_more_hydrogens": 1, "silicons_with_under_four_anions": 0, "quench_ps": 13.8, "structure_from_learned_potential": {"lattice_angstrom": [[11.0, 0.0, 0.0], [-5.5, 9.526, 0.0], [0.0, 0.0, 26.354]], "sites_fractional": [["Mo", 0.1655, 0.6581, 0.0583], ["S", 0.8324, 0.3244, 0.9996], ["S", 0.832, 0.3258, 0.1175], ["Mo", 0.3314, 0.9911, 0.0589], ["S", 0.999, 0.6575, 0.9988], ["S", 0.9994, 0.6592, 0.1167], ["Mo", 0.1646, 0.1575, 0.0593], ["S", 0.8314, 0.8253, 0.999], ["S", 0.8315, 0.8235, 0.1162], ["Mo", 0.3313, 0.4916, 0.059], ["S", 0.9993, 0.1589, 0.9999], ["S", 0.998, 0.1585, 0.1178], ["Mo", 0.4985, 0.8256, 0.059], ["S", 0.1651, 0.4909, 0.9996], ["S", 0.1645, 0.4924, 0.1178], ["Mo", 0.4979, 0.3247, 0.0591], ["S", 0.1664, 0.9931, 0.9996], ["S", 0.164, 0.9902, 0.1176], ["Mo", 0.6642, 0.6582, 0.0581], ["S", 0.3307, 0.323, 0.0009], ["S", 0.3315, 0.3252, 0.1182], ["Mo", 0.8318, 0.9918, 0.0584], ["S", 0.4977, 0.6594, 0.0], ["S", 0.499, 0.6591, 0.1177], ["Mo", 0.6654, 0.1582, 0.0587], ["S", 0.3324, 0.8254, 0.9998], ["S", 0.331, 0.8244, 0.1176], ["Mo", 0.8319, 0.4916, 0.0583], ["S", 0.4979, 0.1582, 0.0002], ["S", 0.4986, 0.1583, 0.1179], ["Mo", 0.9989, 0.8247, 0.0577], ["S", 0.6639, 0.4909, 0.9995], ["S", 0.6653, 0.4928, 0.1172], ["Mo", 0.9987, 0.3251, 0.0588], ["S", 0.6648, 0.9917, 0.9996], ["S", 0.6655, 0.992, 0.1178], ["Ti", 0.4174, 0.5309, 0.3804], ["O", 0.5789, 0.408, 0.8786], ["O", 0.6041, 0.9687, 0.4192], ["Ti", 0.2382, 0.7785, 0.4366], ["O", 0.8048, 0.4162, 0.4617], ["O", 0.0469, 0.6666, 0.5715], ["O", 0.8658, 0.1245, 0.8558], ["O", 0.9825, 0.0827, 0.3136], ["Ti", 0.0178, 0.9753, 0.617], ["Ti", 0.1499, 0.7075, 0.6298], ["O", 0.0819, 0.3546, 0.3225], ["Ti", 0.1123, 0.5293, 0.3385], ["O", 0.7894, 0.442, 0.6527], ["O", 0.1642, 0.4856, 0.8575], ["O", 0.3628, 0.7289, 0.4492], ["Ti", 0.6952, 0.1503, 0.3098], ["O", 0.8596, 0.8132, 0.6112], ["Ti", 0.4982, 0.3616, 0.8167], ["O", 0.3047, 0.632, 0.6437], ["O", 0.335, 0.6006, 0.5455], ["O", 0.8256, 0.171, 0.3549], ["Si", 0.6989, 0.6925, 0.6211], ["Ti", 0.0531, 0.4702, 0.8035], ["Ti", 0.4459, 0.7622, 0.5784], ["O", 0.8329, 0.1922, 0.5219], ["O", 0.3713, 0.0926, 0.5697], ["O", 0.1398, 0.2362, 0.8758], ["Ti", 0.2316, 0.3463, 0.7415], ["O", 0.5226, 0.0891, 0.2518], ["Ti", 0.3784, 0.465, 0.5199], ["Si", 0.1307, 0.7805, 0.7581], ["Ti", 0.8842, 0.1308, 0.6809], ["Si", 0.8649, 0.4906, 0.273], ["O", 0.1337, 0.3136, 0.675], ["O", 0.2758, 0.2099, 0.7394], ["O", 0.9757, 0.0096, 0.6874], ["O", 0.8028, 0.5568, 0.3136], ["O", 0.0338, 0.5602, 0.2826], ["Ti", 0.7168, 0.6756, 0.4693], ["O", 0.5676, 0.1372, 0.3577], ["O", 0.3549, 0.9558, 0.4137], ["Si", 0.0158, 0.1572, 0.8327], ["O", 0.7325, 0.817, 0.7622], ["O", 0.1955, 0.7359, 0.7079], ["O", 0.491, 0.7671, 0.7401], ["O", 0.5208, 0.3136, 0.6331], ["O", 0.331, 0.8453, 0.6076], ["O", 0.8867, 0.7009, 0.4995], ["O", 0.9443, 0.4388, 0.3778], ["O", 0.0717, 0.2801, 0.7882], ["O", 0.0433, 0.201, 0.4058], ["Si", 0.5228, 0.059, 0.412], ["Ti", 0.2378, 0.0541, 0.5137], ["Si", 0.2525, 0.4035, 0.8635], ["Ti", 0.3604, 0.2591, 0.5983], ["O", 0.6044, 0.5275, 0.7799], ["O", 0.8755, 0.8958, 0.2261], ["O", 0.5621, 0.6706, 0.4239], ["O", 0.3907, 0.5124, 0.7148], ["O", 0.1177, 0.6876, 0.3829], ["O", 0.928, 0.0875, 0.6041], ["Si", 0.6742, 0.4126, 0.6087], ["O", 0.7852, 0.7888, 0.3272], ["O", 0.7899, 0.628, 0.4039], ["O", 0.3271, 0.3332, 0.3724], ["O", 0.3666, 0.48, 0.9081], ["O", 0.1836, 0.5103, 0.7501], ["Ti", 0.5824, 0.6354, 0.7371], ["Ti", 0.9279, 0.925, 0.752], ["Ti", 0.6632, 0.9499, 0.7449], ["O", 0.5621, 0.5468, 0.3402], ["O", 0.5656, 0.1579, 0.4627], ["O", 0.085, 0.3401, 0.567], ["Ti", 0.2193, 0.2557, 0.4251], ["Si", 0.9238, 0.2132, 0.5718], ["Ti", 0.7417, 0.1799, 0.8348], ["O", 0.8662, 0.3587, 0.8177], ["O", 0.5884, 0.7409, 0.6049], ["O", 0.6343, 0.1817, 0.8875], ["O", 0.2241, 0.1233, 0.6362], ["O", 0.3515, 0.424, 0.6015], ["Si", 0.7305, 0.6298, 0.3453], ["O", 0.3048, 0.4359, 0.4554], ["O", 0.124, 0.8631, 0.6402], ["O", 0.0721, 0.6442, 0.7953], ["O", 0.6205, 0.0446, 0.7906], ["O", 0.8363, 0.5305, 0.2162], ["O", 0.7327, 0.8358, 0.485], ["O", 0.3249, 0.2697, 0.5282], ["O", 0.5409, 0.2529, 0.7759], ["O", 0.8497, 0.2514, 0.6193], ["Si", 0.0333, 0.7121, 0.5146], ["O", 0.1807, 0.8593, 0.4987], ["O", 0.306, 0.5871, 0.3522], ["O", 0.3466, 0.1656, 0.8323], ["O", 0.0026, 0.8094, 0.7449], ["O", 0.0842, 0.0036, 0.5502], ["O", 0.5282, 0.8739, 0.5265], ["Ti", 0.7203, 0.2678, 0.5007], ["Ti", 0.9264, 0.5546, 0.4173], ["O", 0.5597, 0.5441, 0.5067], ["O", 0.2212, 0.1023, 0.4503], ["Ti", 0.5612, 0.825, 0.4603], ["O", 0.2601, 0.9231, 0.7802], ["O", 0.6781, 0.6512, 0.6808], ["Ti", 0.8268, 0.9381, 0.2869], ["O", 0.399, 0.0553, 0.6936], ["O", 0.6888, 0.3351, 0.5591], ["Si", 0.8946, 0.3824, 0.6591], ["O", 0.7813, 0.3208, 0.2768], ["O", 0.6856, 0.558, 0.5918], ["O", 0.0155, 0.0191, 0.811], ["O", 0.8581, 0.0701, 0.7498], ["O", 0.7016, 0.9994, 0.2787], ["O", 0.8922, 0.3004, 0.7096], ["O", 0.3405, 0.4075, 0.8123], ["O", 0.0514, 0.5041, 0.6433], ["Ti", 0.3664, 0.1089, 0.7581], ["Ti", 0.3141, 0.0017, 0.6339], ["Ti", 0.3178, 0.6505, 0.7135], ["O", 0.6949, 0.0097, 0.6789], ["Ti", 0.1965, 0.4345, 0.622], ["O", 0.0616, 0.6184, 0.4728], ["Si", 0.9861, 0.205, 0.3495], ["H", 0.5082, 0.1665, 0.2438], ["H", 0.9287, 0.968, 0.2017], ["H", 0.5448, 0.0605, 0.2202], ["H", 0.8498, 0.6237, 0.2132], ["H", 0.5349, 0.1149, 0.8878], ["H", 0.4467, 0.4657, 0.9082], ["H", 0.6077, 0.3457, 0.8938], ["H", 0.255, 0.1379, 0.8459]]}, "structure_after_r2scan": {"lattice_angstrom": [[11.0, 0.0, 0.0], [-5.5, 9.526, 0.0], [0.0, 0.0, 26.354]], "sites_fractional": [["Mo", 0.1707, 0.6126, 0.0634], ["S", 0.8378, 0.2794, 0.0039], ["S", 0.8373, 0.2797, 0.1227], ["Mo", 0.3368, 0.9454, 0.0632], ["S", 0.0042, 0.6124, 0.0039], ["S", 0.0041, 0.6126, 0.1225], ["Mo", 0.1712, 0.1126, 0.0631], ["S", 0.8372, 0.7791, 0.0039], ["S", 0.837, 0.7777, 0.1223], ["Mo", 0.3373, 0.4461, 0.0632], ["S", 0.0037, 0.1124, 0.0041], ["S", 0.0047, 0.113, 0.1222], ["Mo", 0.5043, 0.7797, 0.0636], ["S", 0.17, 0.4458, 0.0042], ["S", 0.1709, 0.4462, 0.1226], ["Mo", 0.504, 0.2796, 0.0629], ["S", 0.1707, 0.9458, 0.0038], ["S", 0.1705, 0.9458, 0.1224], ["Mo", 0.6708, 0.6122, 0.0633], ["S", 0.3373, 0.2795, 0.0037], ["S", 0.3377, 0.2794, 0.1223], ["Mo", 0.8373, 0.9453, 0.0634], ["S", 0.5051, 0.6139, 0.0047], ["S", 0.5041, 0.6124, 0.1227], ["Mo", 0.6715, 0.1129, 0.0633], ["S", 0.3376, 0.7789, 0.0041], ["S", 0.3372, 0.7794, 0.1227], ["Mo", 0.8373, 0.4458, 0.0632], ["S", 0.5038, 0.1119, 0.004], ["S", 0.504, 0.113, 0.1221], ["Mo", 0.004, 0.7791, 0.0631], ["S", 0.6711, 0.4461, 0.0038], ["S", 0.6701, 0.4452, 0.1223], ["Mo", 0.0039, 0.2797, 0.0634], ["S", 0.671, 0.9459, 0.0042], ["S", 0.6713, 0.9464, 0.1229], ["Ti", 0.4284, 0.538, 0.3821], ["O", 0.57, 0.418, 0.8771], ["O", 0.603, 0.9807, 0.4175], ["Ti", 0.2348, 0.7904, 0.4321], ["O", 0.7984, 0.4252, 0.4521], ["O", 0.0531, 0.6742, 0.5676], ["O", 0.8538, 0.1325, 0.8516], ["O", 0.9908, 0.0764, 0.3251], ["Ti", 0.0081, 0.991, 0.6126], ["Ti", 0.1458, 0.7232, 0.6277], ["O", 0.096, 0.3512, 0.3213], ["Ti", 0.1309, 0.528, 0.3372], ["O", 0.7726, 0.4499, 0.649], ["O", 0.1564, 0.4978, 0.8575], ["O", 0.3609, 0.7457, 0.4473], ["Ti", 0.7075, 0.1539, 0.3096], ["O", 0.8486, 0.829, 0.6102], ["Ti", 0.4888, 0.3773, 0.8152], ["O", 0.2936, 0.6469, 0.6412], ["O", 0.3323, 0.6267, 0.5425], ["O", 0.8371, 0.1813, 0.3562], ["Si", 0.6895, 0.706, 0.6202], ["Ti", 0.0488, 0.4887, 0.8034], ["Ti", 0.4433, 0.7853, 0.5765], ["O", 0.8268, 0.2092, 0.5179], ["O", 0.3593, 0.1072, 0.563], ["O", 0.1265, 0.2445, 0.8728], ["Ti", 0.2222, 0.3623, 0.7402], ["O", 0.5394, 0.0661, 0.2513], ["Ti", 0.3739, 0.4916, 0.517], ["Si", 0.1238, 0.796, 0.7562], ["Ti", 0.8778, 0.1474, 0.6778], ["Si", 0.8732, 0.4956, 0.281], ["O", 0.1222, 0.3275, 0.6732], ["O", 0.2631, 0.2239, 0.7369], ["O", 0.9713, 0.0264, 0.6839], ["O", 0.8293, 0.5476, 0.3351], ["O", 0.0415, 0.5577, 0.2834], ["Ti", 0.722, 0.6972, 0.471], ["O", 0.5753, 0.1458, 0.3541], ["O", 0.3524, 0.9666, 0.4081], ["Si", 0.0052, 0.1687, 0.8289], ["O", 0.7257, 0.8341, 0.7592], ["O", 0.1897, 0.752, 0.7063], ["O", 0.4839, 0.7832, 0.7375], ["O", 0.5056, 0.3227, 0.6238], ["O", 0.3291, 0.866, 0.6066], ["O", 0.8809, 0.7147, 0.5063], ["O", 0.9786, 0.4372, 0.3825], ["O", 0.0615, 0.2951, 0.7857], ["O", 0.0566, 0.2243, 0.4114], ["Si", 0.5205, 0.0694, 0.4083], ["Ti", 0.2231, 0.0548, 0.5088], ["Si", 0.2413, 0.412, 0.8633], ["Ti", 0.3456, 0.2713, 0.5886], ["O", 0.5928, 0.5474, 0.7802], ["O", 0.9247, 0.935, 0.226], ["O", 0.5674, 0.69, 0.423], ["O", 0.3815, 0.5278, 0.7123], ["O", 0.1248, 0.6925, 0.3772], ["O", 0.9223, 0.1059, 0.6005], ["Si", 0.6634, 0.4258, 0.6033], ["O", 0.8019, 0.7745, 0.3161], ["O", 0.8052, 0.6649, 0.4088], ["O", 0.3376, 0.34, 0.3796], ["O", 0.3521, 0.4782, 0.9092], ["O", 0.1775, 0.5276, 0.7498], ["Ti", 0.5739, 0.6524, 0.7352], ["Ti", 0.9212, 0.939, 0.7476], ["Ti", 0.6588, 0.9681, 0.7425], ["O", 0.5777, 0.545, 0.3456], ["O", 0.5588, 0.1701, 0.4586], ["O", 0.0755, 0.3617, 0.565], ["Ti", 0.23, 0.2733, 0.4333], ["Si", 0.9154, 0.2309, 0.5685], ["Ti", 0.7366, 0.1973, 0.8324], ["O", 0.8603, 0.3744, 0.8144], ["O", 0.5777, 0.7542, 0.6054], ["O", 0.6416, 0.2084, 0.8876], ["O", 0.2152, 0.1419, 0.6303], ["O", 0.338, 0.4367, 0.5965], ["Si", 0.7448, 0.636, 0.3502], ["O", 0.3127, 0.4708, 0.4517], ["O", 0.117, 0.8785, 0.6358], ["O", 0.0685, 0.663, 0.7948], ["O", 0.615, 0.0647, 0.7871], ["O", 0.8258, 0.5584, 0.2342], ["O", 0.7346, 0.8569, 0.4853], ["O", 0.3045, 0.287, 0.5177], ["O", 0.5312, 0.2725, 0.7725], ["O", 0.841, 0.2663, 0.6164], ["Si", 0.0272, 0.7189, 0.5119], ["O", 0.175, 0.8662, 0.496], ["O", 0.3231, 0.5946, 0.3492], ["O", 0.3369, 0.1817, 0.8293], ["O", 0.9941, 0.8212, 0.741], ["O", 0.0717, 0.0147, 0.5461], ["O", 0.5295, 0.8955, 0.525], ["Ti", 0.7163, 0.2849, 0.4946], ["Ti", 0.9326, 0.5555, 0.407], ["O", 0.5553, 0.5657, 0.5063], ["O", 0.2142, 0.1009, 0.4455], ["Ti", 0.5603, 0.8389, 0.4593], ["O", 0.2514, 0.9406, 0.7778], ["O", 0.6705, 0.6616, 0.6797], ["Ti", 0.8521, 0.9445, 0.2868], ["O", 0.3861, 0.0737, 0.6902], ["O", 0.6883, 0.3587, 0.5527], ["Si", 0.8819, 0.3958, 0.6567], ["O", 0.7858, 0.3265, 0.2779], ["O", 0.6753, 0.5732, 0.5898], ["O", 0.0089, 0.0332, 0.8064], ["O", 0.8527, 0.0869, 0.7466], ["O", 0.7288, 0.0065, 0.2804], ["O", 0.8783, 0.3113, 0.7068], ["O", 0.3289, 0.4205, 0.811], ["O", 0.0402, 0.5195, 0.6439], ["Ti", 0.3562, 0.1265, 0.7558], ["Ti", 0.3054, 0.0211, 0.63], ["Ti", 0.3105, 0.6659, 0.7114], ["O", 0.6888, 0.0228, 0.6759], ["Ti", 0.1865, 0.4488, 0.6207], ["O", 0.0502, 0.6309, 0.4667], ["Si", 0.9972, 0.2104, 0.3539], ["H", 0.512, 0.1245, 0.233], ["H", 0.9695, 0.012, 0.2024], ["H", 0.5579, 0.013, 0.2264], ["H", 0.8676, 0.6587, 0.2307], ["H", 0.5731, 0.1307, 0.9075], ["H", 0.4328, 0.4647, 0.9091], ["H", 0.5991, 0.3534, 0.8907], ["H", 0.2453, 0.152, 0.8434]]}, "definitions": "The barrier for holes is the channel's valence edge less the insulator's, and that for electrons is the insulator's conduction edge less the channel's. By our own rule, the glass's valence edge passes over one filled level for every 20 anions, which in oxides usually puts it 0.2 to 0.7 eV under the highest, and with nitrogen can put it further. Its conduction edge passes over up to as many empty levels that are spread over fewer than ten atoms.", "run_times": ["r²SCAN and HSE06 on the channel in our DFT code, 2 runs (3 to 12 atoms): 8 to 30 s each on 16 vCPUs (AMD EPYC, Intel Xeon).", "melt, quench and vibrations of the glass with PET-MAD, 6 runs (108 atoms): 1,566 to 6,342 s each on 4 vCPUs (AMD EPYC, Intel Xeon).", "r²SCAN relaxation of the glass in our DFT code, 6 runs (108 atoms): 240 to 844 s each on 16 vCPUs (AMD EPYC, Intel Xeon).", "levels of the glass in our DFT code, once with HSE06 and twice with dielectric-dependent PBE0, 6 runs (108 atoms): 323 to 597 s each on 16 vCPUs (AMD EPYC, Intel Xeon).", "melt and quench of the film with PET-MAD, 16 runs (132 atoms): 2,001 to 2,601 s each on 4 vCPUs (AMD EPYC).", "relaxation of the sheet on the film with PET-MAD and D3, 16 runs (168 atoms): 571 to 911 s each on 4 vCPUs (AMD EPYC).", "r²SCAN+rVV10 relaxation of the stack in our DFT code, 16 runs (168 atoms): 74 to 304 s each on 16 vCPUs (AMD EPYC, Intel Xeon)."]}